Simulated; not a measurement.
{"formula": "BeNiPdO4", "space_group": "Imma", "property": "band gap", "method": {"name": "HSE06, without phonons or spin–orbit coupling", "program": "dft", "known_error": "In our tests on 44 magnetic insulators of 3d metals, HSE06 missed the measured gap, mostly an edge of absorption, by 0.7 eV on average, and was usually too wide."}, "notes": ["Whether the gap is direct is judged in the zone of the magnetic cell, which is twice as large as the crystal's primitive cell and folds its bands.", "HSE06 can hold up moments and open a false gap in a compound that is really a metal, as many with one d electron or a mixed valence are.", "The remaining notes are on the crystal's structure and ground state.", "r²SCAN+U can choose the wrong magnetic order, or give one to a crystal that really has none."], "values": {"band_gap_eV": 1.5, "gap_type": "indirect, but nearly direct", "least_direct_gap_eV": 1.52, "sizes_of_the_largest_moments_within_atomic_spheres_μB": {"Ni": 1.7}}, "structure": {"cell": {"a": 5.604, "b": 5.757, "c": 8.079}, "sites": [["Be", "4e", 0, 0.25, 0.6478], ["Ni", "4c", 0.25, 0.25, 0.25], ["Pd", "4a", 0, 0, 0], ["O", "8h", 0, 0.0067, 0.7514], ["O", "8i", 0.2488, 0.25, 0.5065]], "relaxed_in": "r²SCAN+U (U = 2.4 eV on Ni)", "starting_structure": "a calculated one from the Alexandria database"}, "ground_state": {"method": "r²SCAN+U", "program": "dft", "energy_above_hull_meV_per_atom": 101, "band_gap_eV": 0.33, "magnetic_order": "antiferromagnetic"}, "run_times": {"this_property": ["HSE06 single point with band energies (28 atoms, 36 k-points, bands at 6 k-points, spin-polarised): 41 s on 16 vCPUs (AMD EPYC)."]}}